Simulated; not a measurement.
{"formula": "Na2TlPuBr8", "space_group": "P2/m", "property": "effective masses", "method": {"name": "r²SCAN+rVV10 without spin–orbit coupling or phonons, as the bare bands' conductivity masses, averaged over each edge's carriers at 300 K", "program": "The DFT code and BoltzTraP2 26.3.1"}, "notes": ["A carrier's mass is the harmonic mean over directions.", "The distance to the next band is the least at one k-point, among the states within 0.1 eV of the edge.", "The moments are held in their order, which a real crystal may have lost at 300 K. Another order, even of nearly the same energy, can halve or double a heavy mass.", "Values are capped at 50 mₑ. A heavier mass is only rough, and the interpolation's noise can make it far too light.", "In reality an actinide's 5f bands are much changed by spin–orbit coupling and by correlation, which are left out, so the figures for any edge that is made of them are only a rough guide.", "The remaining notes are on the crystal's structure and ground state.", "A partly filled 5f shell has several states in r²SCAN, and a calculation can end in one that is up to 0.1 eV per atom above the lowest, with another gap and another ranking of the magnetic orders.", "r²SCAN puts the filled 5f levels of plutonium too high and the empty ones too low, so the real gap may be much wider than r²SCAN's, as it was by 1.5 to 2 eV in our tests of three dioxides.", "With spin–orbit coupling a gap in r²SCAN+rVV10 is usually too narrow, so it needn't be nearer the real one than the gap without.", "r²SCAN+rVV10 can choose the wrong magnetic order, or give one to a crystal that really has none."], "caution": "Some of these results are doubtful; see the notes after them.", "structure": {"cell": {"a": 6.521, "b": 8.64, "c": 6.769, "beta": 93.01}, "sites": [["Na", "2i", 0, 0.2489, 0], ["Tl", "1g", 0.5, 0, 0.5], ["Pu", "1h", 0.5, 0.5, 0.5], ["Br", "2m", 0.2596, 0, 0.1683], ["Br", "2n", 0.2443, 0.5, 0.1543], ["Br", "4o", 0.2623, 0.2441, 0.6523]], "relaxed_in": "r²SCAN+rVV10", "starting_structure": "a calculated one from the Alexandria database"}, "values": {"electron_mass_mₑ": 0.68, "electron_masses_by_direction_mₑ": {"along [101]": 0.49, "along b": 0.53, "along [10−1]": 1.9}, "electron_density_of_states_mass_mₑ": 0.71, "effective_density_of_conduction_states_at_300_K_per_cm3": 1.5e+19, "distance_to_the_next_conduction_band_of_its_spin_eV": 0.57, "hole_mass_mₑ": "over 50", "hole_masses_by_direction_mₑ": {"along c": "over 50", "normal to the bc plane": "over 50", "along b": "over 50"}, "hole_density_of_states_mass_mₑ": 20, "effective_density_of_valence_states_at_300_K_per_cm3": 2.2e+21, "distance_to_the_next_valence_band_of_its_spin_eV": 0.1}, "ground_state": {"method": "r²SCAN+rVV10", "program": "dft", "energy_above_hull_meV_per_atom": 49, "magnetic_order": "antiferromagnetic", "kind_of_order_is_decided_in_this_method": false}, "notes_on_the_results": {"notes": ["Spin–orbit coupling, which is left out, takes much of r²SCAN+rVV10's gap, so the real masses may be far from these, and even several times lighter.", "Holes: 500 mₑ along c, 62000 normal to the bc plane and 67000 along b, with a harmonic mean of 1500. Their density-of-states mass, with all bands and valleys, is 19.8 mₑ. At the edge's own wavevector, the next band of its spin lies 0.11 eV lower. Among the states within 0.1 eV of the edge, that vertical distance falls to about 0.10 eV.", "The gap of these bands, 0.11 eV, is well under HSE06's, 1.69, so their edges may be other states than the real ones, or have other shapes.", "The magnetic cell is twice as large as the crystal's primitive cell. That folds the bands, so the next band can be the same one, brought from another wavevector.", "The remaining notes are on the crystal's structure and ground state.", "The crystal's relaxation moved far from the starting structure.", "The ground state's moments on plutonium are the spins alone, without the orbital moments that spin–orbit coupling brings. The real moments on plutonium, and their order, may be quite different, or they may vanish.", "The magnetic order is undecided, since the lowest states are too close to rank with confidence."], "on_the_method": {"known_error": "We have no test on magnets or on bands as narrow as its holes', whose masses depend strongly on the functional, and whose real carriers often hop as small polarons."}}, "run_times": {"this_property": ["r²SCAN+rVV10 single point with band energies, 6 runs (24 atoms, 120 k-points, spin-polarised): from 2.3 min (bands at 24 k-points) to 6.8 min (bands at 320 k-points) on 16 vCPUs (Intel Xeon), summing to 27 min.", "BoltzTraP2, band interpolation and Boltzmann transport (24 atoms, 12 bands, 432 irreducible k-points): 4 s on 4 vCPUs (AMD EPYC).", "Together these used 7.2 vCPU-hours."]}}